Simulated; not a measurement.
{"formula": "Ag(NH3)2F·2NH3", "space_group": "Pnna", "property": "spin–orbit splittings at the band edges", "method": {"name": "r²SCAN with spin–orbit coupling", "program": "dft", "known_error": "In our tests on 11 semiconductors with no atom heavier than tellurium, r²SCAN's split-off energies were typically 5% under the measured ones (in Carrier and Wei, arXiv:cond-mat/0403409), while its gaps are usually too narrow, and its spin splittings have had only one test against measurement (Sakano et al., arXiv:1205.3005)."}, "notes": ["The bands, and so the gap, were made self-consistent with spin–orbit coupling, with no atom moved.", "The crystal has an inversion, which with time reversal keeps every level twofold, so no band's spins are split.", "The remaining notes are on the crystal's structure and ground state.", "r²SCAN+rVV10 puts Cu's and Ag's filled d levels too high, so such a compound's gap is typically 0.6 to 1.1 eV too narrow, and can close."], "structure": {"cell": {"a": 6.599, "b": 13.306, "c": 6.802}, "sites": [["Ag", "4a", 0, 0, 0], ["N", "8e", 0.0542, 0.1479, 0.0891], ["N", "8e", 0.1367, 0.6261, 0.0973], ["H", "8e", 0.0067, 0.661, 0.1414], ["H", "8e", 0.0724, 0.6829, 0.643], ["H", "8e", 0.1081, 0.1887, 0.9726], ["H", "8e", 0.103, 0.5526, 0.0741], ["H", "8e", 0.1627, 0.1468, 0.199], ["H", "8e", 0.1782, 0.6567, 0.9659], ["F", "4d", 0.7104, 0.25, 0.25]], "relaxed_in": "r²SCAN+rVV10", "starting_structure": "a calculated one from the Materials Project"}, "values": {"r²SCAN_gap_without_the_coupling_eV": 3.41, "r²SCAN_gap_with_the_coupling_eV": 3.4, "valence_top_at": "Γ", "conduction_bottom_at": "Γ", "valence_spin_splitting_meV": 0, "valence_spin_splitting_coefficient_α_eV_Å": 0, "conduction_spin_splitting_meV": 0, "conduction_spin_splitting_coefficient_α_eV_Å": 0}, "ground_state": {"method": "r²SCAN+rVV10", "program": "dft", "energy_above_hull_meV_per_atom": 37, "magnetic_order": "none"}, "notes_on_the_results": {"notes": ["Without the coupling, neither edge is a threefold level that lies clear of the other bands, so no split-off energy is given."]}, "run_times": {"this_property": ["r²SCAN single point, 2 runs (72 atoms): 14 s (18 k-points) and 29 s (64 k-points) on 16 vCPUs (Intel Xeon).", "r²SCAN single point with band energies, 2 runs (72 atoms, 18 k-points): 12 s (bands at 15 k-points) and 17 s (bands at 49 k-points) on 16 vCPUs.", "r²SCAN+SOC single point with band energies (72 atoms, 18 k-points, with a search for the band edges over many further k-points): 15 s on 16 vCPUs (AMD EPYC).", "Together these used 23 vCPU-minutes."]}}